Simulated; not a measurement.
{"formula": "ScZrFeNi", "space_group": "F-43m", "property": "orbital make-up of the electronic states", "method": {"name": "r²SCAN, with Löwdin's projections of the states", "program": "our DFT code", "known_error": "In our tests on 61 crystals, our DFT code and VASP agreed within 0.05 eV on a centre and 1 point on a share nine times in ten, but another choice of orbitals often changes a share by 10 to 60% of itself, and typically moves a centre by 0.1 eV, or by 0.3 for an early metal's d and 0.7 for a metal's p."}, "notes": ["Our DFT code projects the states on free atoms' orbitals, made orthogonal by Löwdin's method, and our own script averages over energy, so counts and shares are approximate.", "A shell's centre is the mean energy of the middle 80% of its filled states, over all its element's atoms, and its marks are the means around their 10% and 90% points. Its count includes its share of the bonds, so a formally empty shell has one too.", "Energies are from the Fermi level, and states are counted down to −12 eV, or −17 for Sc 3d and Zr 4d. A shell may have gaps between its marks, so its centre is a mean and needn't be a level. Weight in a distant band can pull a mark far out, and the centre too.", "Densities of states are of both spins, and are converged to about 5%, except beside narrow peaks and in dips. Those at the Fermi level are averaged over about 0.1 eV, so beside a steep edge they take in its tail.", "The rest of the states lies in shells that aren't named, such as most elements' outer s, or in no orbital, as between the atoms. Most metals' empty p shells aren't projected on, so their neighbours' counts and shares take in part of that weight.", "The d shell of Sc is wide enough to take in part of the neighbours' states, so its weight in the filled states and at the Fermi level can be too high.", "The remaining notes are on the crystal's structure and ground state.", "r²SCAN puts the magnetic metals Cr, Fe and Co too low in energy beside many of their compounds, so one that has been made can seem unstable, most of all where that element is among its competing phases.", "r²SCAN can give a metal moments that are too large, or that the real one lacks, and can choose the wrong order."], "structure": {"cell": {"a": 6.353}, "sites": [["Sc", "4a", 0, 0, 0], ["Zr", "4b", 0.5, 0.5, 0.5], ["Fe", "4c", 0.25, 0.25, 0.25], ["Ni", "4d", 0.75, 0.75, 0.75]], "relaxed_in": "r²SCAN", "starting_structure": "a calculated one from the Alexandria database"}, "values": {"filled_shells": {"Sc 3d": {"electrons_per_atom": 1.9, "centre_eV": -1.98, "lower_mark_eV": -3.7, "upper_mark_eV": -0.5}, "Zr 4d": {"electrons_per_atom": 3.2, "centre_eV": -2.2, "lower_mark_eV": -3.8, "upper_mark_eV": -0.6}, "Fe 3d": {"electrons_per_atom": 7.0, "centre_eV": -1.46, "lower_mark_eV": -2.8, "upper_mark_eV": -0.6}, "Ni 3d": {"electrons_per_atom": 8.8, "centre_eV": -2.52, "lower_mark_eV": -3.3, "upper_mark_eV": -1.4}}, "states_at_the_fermi_level_per_eV_per_atom": 0.47, "mean_states_per_eV_per_atom_in_ranges_from_the_fermi_level": {"−1.5 to 0 eV": 1.09, "−0.3 to 0 eV": 0.51, "0 to 0.3 eV": 0.46, "0 to 1.5 eV": 0.82}, "shares_at_the_fermi_level_percent": {"Zr 4d": 32, "Fe 3d": 17, "Sc 3d": 15, "Ni 3d": 12, "the rest": 24}, "states_at_the_fermi_level_per_eV_per_atom_of_its_element": {"Sc 3d": 0.28, "Zr 4d": 0.59, "Fe 3d": 0.33, "Ni 3d": 0.23}}, "ground_state": {"method": "r²SCAN", "program": "our DFT code", "energy_above_hull_meV_per_atom": 128, "magnetic_order": "ferromagnetic"}, "notes_on_the_results": {"notes": ["Within 1.5 eV of the Fermi level the density of states, per eV and atom and averaged over about 0.1 eV, is highest (2.07) at the lower end of that range. Within 1.5 eV of the Fermi level it is lowest (0.42) at +0.10 eV."]}, "run_times": {"this_property": ["Our DFT code, r²SCAN single point with density of states (4 atoms, 10×10×10 k-mesh, 18×18×18 k-mesh for the density of states, spin-polarised): 1.7 min on 4 vCPUs (Intel Xeon)."]}}